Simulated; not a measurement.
{"formula": "CoIr3", "space_group": "I4/mmm", "property": "surface energy and work function", "of": {"face": "(1 1 2)", "termination": "CoIr3, with CoIr3 at 2.19 Å beneath it as cut"}, "method": {"name": "r²SCAN on a slab", "program": "dft", "known_error": "In our r²SCAN tests on four faces of Fe and Ni, work functions were 0.25 to 1.0 eV too low, and Fe's mean surface energy matched measurement; other magnets' are untested."}, "notes": ["The slab was started in the crystal's magnetic order, and no other was tried at the face.", "The surface stress is rough: in our test on one face of a metal, it went from 0.8 to 1.9 N/m with the mesh and the thickness.", "The moments are sizes, for each element's outermost atoms, however deep those lie. Each is within a sphere whose radius is about 0.4 of its atom's shortest bond, so a change in that bond at the face changes the value by that alone.", "The cut breaks 24.2 Co–Ir (2.67 to 2.69 Å) and 24.2 Ir–Ir (2.67 to 2.69 Å) bonds per nm², for the two new faces together.", "The slab is bare and stoichiometric. A learned potential (PET-OMat) chose its cut and starting positions, from which r²SCAN relaxed it. A reconstruction may have been missed, and no other thickness was tried.", "The values leave out spin–orbit coupling.", "The remaining notes are on the crystal's structure and ground state.", "r²SCAN puts the magnetic metals Cr, Fe and Co too low in energy beside many of their compounds, so one that has been made can seem unstable, most of all where that element is among its competing phases.", "A non-collinear magnetic order, of which none was calculated, may be lower.", "r²SCAN can give a metal moments that are too large, or that the real one lacks, and can choose the wrong order."], "caution": "The crystal's structure or ground state is in some doubt; see the notes after the results.", "values": {"surface_energy_J_per_m2": 2.4, "work_function_eV": 5.26, "tensile_surface_stress_averaged_over_directions_N_per_m": 3.8, "outer_atoms_move_out_from_slab_middle_A": {"Co": -0.01, "Ir": -0.06}, "moment_within_spheres_of_topmost_atoms_μB": {"Co": 2.16}, "their_moment_within_spheres_in_the_crystal_μB": {"Co": 2.08}}, "structure": {"cell": {"a": 3.804, "c": 7.494}, "sites": [["Co", "2a", 0, 0, 0], ["Ir", "2b", 0, 0, 0.5], ["Ir", "4d", 0, 0.5, 0.25]], "relaxed_in": "r²SCAN", "starting_structure": "a calculated one from the Alexandria database", "slab": {"atoms": 20, "thickness_A": 10.9, "surface_cell": {"a": 4.61, "b": 5.38, "gamma": 90.0}}}, "ground_state": {"method": "r²SCAN", "program": "dft", "energy_above_hull_meV_per_atom": 3, "magnetic_order": "ferromagnetic"}, "notes_on_the_results": {"notes": ["The remaining notes are on the crystal's structure and ground state.", "Learned potentials relaxed some other structures of this formula and put them higher, and DFT didn't calculate them, so one may still be lower."]}, "run_times": {"this_property": ["The learned potential PET-OMat, first guess at the structure, which DFT may not use (4 atoms): 9 s on 4 vCPUs (AMD EPYC).", "The learned potential PET-OMat, screening and relaxations of candidate slabs, 3 runs (at most 96 atoms): from 25 s (1 face) to 86 s (13 faces) on 16 vCPUs (AMD EPYC), summing to 2.3 min.", "r²SCAN relaxation in a fixed cell (20 atoms, 56 k-points, spin-polarised, cell with vacuum, 5 steps): 41 s on 16 vCPUs (AMD EPYC).", "r²SCAN relaxation in a fixed cell (32 atoms, 48 k-points, spin-polarised, cell with vacuum, 5 steps): 10 s on one H100 GPU.", "r²SCAN single point, 3 runs (spin-polarised): from 3.0 min (4 atoms, 3,960 k-points) to 4.2 min (8 atoms, 1,920 k-points) on 4 vCPUs (Intel Xeon 6975P-C), summing to 11 min.", "r²SCAN single point (32 atoms, 96 k-points, spin-polarised, cell with vacuum): 8 s on one H100 GPU.", "r²SCAN relaxation in a fixed cell, 2 runs (100 k-points, spin-polarised, cell with vacuum): 58 s (12 atoms, 5 steps) and 3.2 min (16 atoms, 6 steps) on 16 vCPUs (Intel Xeon).", "r²SCAN single point, 2 runs (225 k-points, spin-polarised, cell with vacuum): 38 s (12 atoms) and 2.2 min (16 atoms) on 16 vCPUs (Intel Xeon).", "r²SCAN single point, 2 runs (4 atoms, spin-polarised): 2.0 min (4,050 k-points) and 2.2 min (4,500 k-points) on 4 vCPUs (Intel Xeon).", "Together these used 3.7 vCPU-hours and 18 s of an H100.", "These runs were for 4 cuts of its faces together."]}}